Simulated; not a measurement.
{"formula": "Pb4SeBr6", "space_group": "Imm2", "property": "refractive index and optical absorption", "method": {"name": "r²SCAN with spin–orbit coupling, by independent particles, with the shift that would give HSE06's gap without the coupling, and without excitons, local fields or phonons", "program": "dft", "known_error": "In our tests it missed 15 measured gaps of compounds of Tl, Pb or Bi by 0.4 eV on average, mostly too low, and eight refractive indices were 4% too high."}, "notes": ["Each transition is smeared by 0.1 eV, which limits how well an onset is placed.", "In our tests on five halides of Tl or Pb, HSE06's gap with the coupling was 0.4 to 1.0 eV narrower than the measured one.", "The remaining notes are on the crystal's structure and ground state.", "Without spin–orbit coupling, the gap in r²SCAN+rVV10 of a halide of Tl or Pb is typically about 10% too narrow.", "With spin–orbit coupling a gap in r²SCAN+rVV10 is usually too narrow, so it needn't be nearer the real one than the gap without."], "structure": {"cell": {"a": 4.332, "b": 15.765, "c": 9.859}, "sites": [["Pb", "2a", 0, 0, 0], ["Pb", "2b", 0, 0.5, 0.0315], ["Pb", "4d", 0, 0.2452, 0.7776], ["Se", "2a", 0, 0, 0.7147], ["Br", "4d", 0, 0.1189, 0.2949], ["Br", "4d", 0, 0.3102, 0.078], ["Br", "4d", 0, 0.3629, 0.4687]], "relaxed_in": "r²SCAN+rVV10", "starting_structure": "a calculated one from the Materials Project"}, "values": {"refractive_index_at_long_wavelengths": 2.58, "electronic_permittivity": 6.64, "refractive_index_at_589_nm": 2.89, "refractive_index_at_589_nm_by_polarisation": {"along a": 2.93, "along b": 2.84, "along c": 2.88}, "birefringence_at_long_wavelengths": 0.091, "birefringence_at_589_nm": 0.094, "abbe_number": null, "onset_of_direct_absorption_at_1_per_μm_eV": 2.31, "onset_above_band_gap_eV": 0.09, "onset_of_direct_absorption_at_10_per_μm_eV": 2.87, "direct_absorption_at_589_nm_per_μm": 0, "efficiency_of_an_ideal_solar_cell_0.5_μm_thick_by_direct_absorption_percent": 15.1}, "measured": ["The measured optical gap is 2.62 eV, at an unstated temperature, taken here to be of the form with space group Imm2 (quoted by Zhao et al., Dalton Transactions, 2024).", "A measured optical gap includes the effect of vibrations, which usually narrow it, by as much as 1 eV in the widest gaps. The exciton's binding lowers it too, and only some calculations include that. It can lie above a calculated one where the gap is indirect or forbidden, or where it is read from a Tauc plot, which depends on the kind of transition that is assumed."], "ground_state": {"method": "r²SCAN+rVV10", "program": "dft", "energy_above_hull_meV_per_atom": 28, "magnetic_order": "none"}, "notes_on_the_results": {"notes": ["Every transition is moved up by 0.37 eV, which without the coupling would make the least direct gap 2.75 eV, as in HSE06. The coupling narrows r²SCAN's least direct gap by 0.45 eV, to 1.93 eV, which the shift makes 2.30 eV. It narrows r²SCAN's band gap by 0.50 eV, and the same change turns the 2.73 eV in HSE06 into 2.23 eV.", "The polarisations' onsets lie close together: their spread, from where one reaches 1 per μm to where all do, is 0.06 eV.", "Up to 9 eV, the mean ε₂, smoothed, has a peak of 9.9 at 4.3 eV.", "The mean index rises by 0.3116 from 656 to 486 nm, for an Abbe number of 6.1, which doesn't count, since the crystal absorbs at or near those wavelengths.", "Sunlight (AM1.5G) offers 10.2 mA/cm² above the band gap of 2.23 eV, of which a film 500 nm thick on a mirror, with no reflection at its front, absorbs 8.6 by direct transitions. With only the radiative loss of a perfect absorber with that gap, a film's efficiency would be 15.1%.", "Without the coupling, by the same functional and shift, absorption would reach 1 per μm at 2.82 eV, which is 0.09 eV above its band gap of 2.73 eV; the spread between polarisations would be 0.34 eV; the index at 589 nm would be 2.67; a film's efficiency would be 6.8%."]}, "run_times": {"this_property": ["r²SCAN single point, 2 runs (11 atoms): 13 s (40 k-points) and 26 s (135 k-points) on 4 vCPUs (AMD EPYC).", "r²SCAN single point with band energies, 2 runs (11 atoms, 40 k-points): 16 s (bands at 12 k-points) and 29 s (bands at 44 k-points) on 4 vCPUs (AMD EPYC).", "HSE06 single point with band energies (11 atoms, 60 k-points, bands at 5 k-points): 56 s on 16 vCPUs (AMD EPYC).", "r²SCAN+SOC single point with band energies (11 atoms, 40 k-points, with a search for the band edges over many further k-points): 26 s on 16 vCPUs (AMD EPYC).", "r²SCAN+SOC single point with independent-particle optics (11 atoms, 81 k-points, 2,187-point k-mesh for the optics, 120 empty bands): 23 min on 32 vCPUs (AMD EPYC).", "r²SCAN single point with independent-particle optics (11 atoms, 81 k-points, 2,187-point k-mesh for the optics, 60 empty bands): 5.9 min on 16 vCPUs (AMD EPYC).", "r²SCAN single point with independent-particle optics (11 atoms, 81 k-points, 60 empty bands): 5.1 min on 4 vCPUs (AMD EPYC).", "Together these used 14 vCPU-hours."]}}